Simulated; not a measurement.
{"formula": "Rb2YInCl6", "space_group": "P2_1/c", "property": "spin–orbit splittings at the band edges", "method": {"name": "r²SCAN with spin–orbit coupling", "program": "dft", "known_error": "In our tests on 11 semiconductors with no atom heavier than tellurium, r²SCAN's split-off energies were typically 5% under the measured ones (in Carrier and Wei, arXiv:cond-mat/0403409), while its gaps are usually too narrow, and its spin splittings have had only one test against measurement (Sakano et al., arXiv:1205.3005)."}, "notes": ["The bands, and so the gap, were made self-consistent with spin–orbit coupling, with no atom moved.", "The crystal has an inversion, which with time reversal keeps every level twofold, so no band's spins are split.", "Coordinates of k are in the reciprocal axes of the conventional cell.", "The remaining notes are on the crystal's structure and ground state.", "The gap of a halide in r²SCAN+rVV10 is typically 25 to 35% too narrow, by our tests."], "structure": {"cell": {"a": 7.343, "b": 8.146, "c": 12.68, "beta": 122.44}, "sites": [["Rb", "4e", 0.2883, 0.084, 0.7509], ["Y", "2a", 0, 0, 0], ["In", "2d", 0.5, 0, 0.5], ["Cl", "4e", 0.1128, 0.044, 0.2329], ["Cl", "4e", 0.2216, 0.7223, 0.0623], ["Cl", "4e", 0.344, 0.1672, 0.0467]], "relaxed_in": "r²SCAN+rVV10", "starting_structure": "a calculated one from the Alexandria database"}, "values": {"r²SCAN_gap_without_the_coupling_eV": 3.73, "r²SCAN_gap_with_the_coupling_eV": 3.69, "valence_top_at": "zone-boundary point k = (0, 0.5, 0.5)", "conduction_bottom_at": "zone-boundary point k = (0.5, 0, 0)", "valence_spin_splitting_meV": 0, "valence_spin_splitting_coefficient_α_eV_Å": 0, "conduction_spin_splitting_meV": 0, "conduction_spin_splitting_coefficient_α_eV_Å": 0}, "ground_state": {"method": "r²SCAN+rVV10", "program": "dft", "energy_above_hull_meV_per_atom": 35, "magnetic_order": "none"}, "notes_on_the_results": {"notes": ["Without the coupling, the conduction edge at the zone-boundary point k = (0.5, 0, 0) has three levels within 100 meV. With it, the second pair of levels there lies 104 meV higher than the first, and the third 161 meV higher. The closest fit to one threefold level has a split-off energy of 104 meV. That doesn't count as a value, since without the coupling another level lies only 140 meV beyond them, and may be among those pairs.", "Without the coupling, the valence edge isn't a threefold level that lies clear of the other bands, so it gets no split-off energy."]}, "run_times": {"this_property": ["r²SCAN single point (20 atoms, 18 k-points): 18 s on 4 vCPUs (Intel Xeon).", "r²SCAN single point (20 atoms, 60 k-points): 14 s on 16 vCPUs (Intel Xeon).", "r²SCAN single point with band energies, 2 runs (20 atoms, 18 k-points): 7 s (bands at 34 k-points) and 13 s (bands at 69 k-points) on 16 vCPUs (AMD EPYC).", "r²SCAN+SOC single point with band energies (20 atoms, 18 k-points, with a search for the band edges over many further k-points): 17 s on 16 vCPUs (AMD EPYC).", "Together these used 15 vCPU-minutes."]}}